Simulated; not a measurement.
{"formula": "La3BiPO", "space_group": "P2_1/m", "property": "optical response and colour of a metal", "method": {"name": "r²SCAN+rVV10", "program": "dft", "known_error": "In our tests on 21 metals, its reflectance near 633 nm missed the measured one by 4 percentage points in the median, but by 19 to 28 in copper, TiN and AuAl₂, and in an earlier test by 38 in VN."}, "notes": ["The spectrum is that of independent particles, without local fields or spin–orbit coupling. The free electrons' damping isn't calculated, but taken as 0.1 eV. The transitions between bands are smeared by 0.1 eV, and their lifetimes, which would smooth peaks and dips, are left out.", "A reflectance is a flat surface's at normal incidence, and the colour is that of its mirror reflection in daylight. They and ε are means over polarisations. The film is free-standing and has that mean ε, and the sunlight is AM1.5G. The sphere is far smaller than the wavelength, and a value for a range is a mean over photon energy.", "r²SCAN+rVV10 misplaces the f levels of La, so the transitions from or to them are unreliable.", "The lowest plasmon is taken as the first energy at which ε₁ rises through zero with an ε₂ under 2, or under 5 if that zero is sharp. The strongest peak of energy loss can lie far higher. Over 8 eV ε₁ often grazes zero, so the plasmon can be many eV wide, and another zero could have counted. Its energy hasn't been tested against measurement."], "structure": {"cell": {"a": 9.048, "b": 4.308, "c": 9.363, "beta": 102.77}, "sites": [["La", "2e", 0.0685, 0.25, 0.337], ["La", "2e", 0.3293, 0.25, 0.9767], ["La", "2e", 0.6151, 0.25, 0.3516], ["Bi", "2e", 0.6778, 0.25, 0.7291], ["P", "2e", 0.1578, 0.25, 0.6568], ["O", "2e", 0.5863, 0.25, 0.0921]], "relaxed_in": "r²SCAN+rVV10", "starting_structure": "a calculated one from the Alexandria database"}, "values": {"unscreened_plasma_energy_of_free_electrons_eV": 2.09, "least_unscreened_plasma_energy_over_polarisations_eV": 1.65, "polarisation_of_plasmon_and_onset": "in the direction in which the crystal conducts best", "lowest_plasmon_eV": 12.18, "interband_onset_eV": null, "reflectance_percent": {"450 nm": 31, "550 nm": 31, "633 nm": 30, "650 nm": 30}, "permittivity_at_633_nm": {"ε1": 8.2, "ε2": 6.3}, "interband_ε2": {"0.5 eV": 12, "0.75 eV": 7.1, "1 eV": 6.3, "1.25 eV": 3.7, "1.5 eV": 4.4, "2 eV": 6.3, "3 eV": 7.5, "5 eV": 6.5}, "colour_CIELAB": {"L*": 62, "a*": -1, "b*": 0, "C*": 1}, "sunlight_absorbed_by_an_opaque_piece_percent": 69, "daylight_through_a_10_nm_film_percent": 49, "width_of_hyperbolic_range_eV": 0.0, "absorption_of_a_small_sphere_in_water_um2_per_um3": {"400 to 700 nm": 11, "700 to 1350 nm": 6.5}, "mean_interband_ε2_from_800_to_2500_nm": 6.1}, "ground_state": {"method": "r²SCAN+rVV10", "program": "dft", "energy_above_hull_meV_per_atom": 47, "magnetic_order": "none"}, "notes_on_the_results": {"notes": ["The free electrons' plasma energy is 2.09 eV (2.4 nearly perpendicular to the bc plane, 2.2 along b and 1.7 at 9° from c). The plasmon is given for light polarised in the direction in which the crystal conducts best. That polarisation's ε₁ first rises through zero at 0.99 eV, but with an ε₂ of 4.7 that is too damped to count as a plasmon. With such a loss a zero counts only if its width is under a fifth of its energy, and this one's width is 0.51 eV. The lowest zero that is sharp, or has little loss, is the plasmon at 12.18 eV.", "Up to 8 eV, the mean ε₂ of the transitions between bands has a local peak of 9.9 at 3.6 eV. For light polarised in the direction in which the crystal conducts best, the ε₂ of the transitions between bands is already over 1 at 0.3 eV, the lowest energy that is looked at, so no onset is given. A clear window, in which it stays under 1 just above the plasmon, is looked for only where the plasmon lies under 5 eV.", "At 633 nm, depending on the polarisation, the reflectance runs from 29 to 31%, a contrast of 2 points.", "Between 0.5 and 5 eV, a small sphere of it in water absorbs with its most prominent peak at 0.97 eV, where its cross-section for each volume is 8.6 μm² per μm³ and ε is −0.33 + 5.0i for the polarisation that absorbs most. By 5 eV that cross-section has risen further, to 62. The sphere's plasmon needs ε₁ near −3.5 and a small ε₂.", "From 4.81 eV to 5.55 eV, ε₁ is negative for one polarisation and positive for another, and that is the widest of several such stretches. But to count as hyperbolic it has to be larger in size than ε₂ in both, and no such range is 0.05 eV wide. Within that stretch it comes nearest at 4.96 eV, where ε is −0.93 + 7.5i at 21° from a and 0.77 + 6.2i along b."]}, "run_times": {"this_property": ["r²SCAN+rVV10 single point with independent-particle optics (12 atoms, 160 k-points, 80-point k-mesh for the optics, 229 bands, k·p interpolation between the k-points): 69 s on 16 vCPUs (AMD EPYC)."]}}